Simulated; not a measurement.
{"formula": "NiCrAsO6", "space_group": "P4_2nm", "property": "orbital make-up of the electronic states", "method": {"name": "r²SCAN+U (U = 2.4 eV on Ni and 1 eV on Cr), with Löwdin's projections of the states", "program": "our DFT code", "known_error": "In our tests on eleven compounds of Cr to Ni, VASP's U, which acts on other orbitals than our DFT code's, gave the d states 1 to 9 points more of the valence edge, in one made the lowest empty state another band's, and moved the d states' centre up by up to 0.4 eV and the anion's p down by up to 0.6 in the five where those were compared, while another choice of orbitals often changes a share by 10 to 60% of itself."}, "notes": ["Our DFT code projects the states on free atoms' orbitals, made orthogonal by Löwdin's method, and our own script averages over energy, so counts and shares are approximate.", "A shell's centre is the mean energy of the middle 80% of its filled states, over all its element's atoms, and its marks are the means around their 10% and 90% points. Its count includes its share of the bonds, so a formally empty shell has one too.", "What a shell has below the lowest energy that is counted, as in the 2s bands of N, O and F, is left out, so its count can be short.", "Energies are from the Fermi level, and states are counted down to −12 eV, or −17 for As 4s. A shell may have gaps between its marks, so its centre is a mean and needn't be a level. Weight in a distant band can pull a mark far out, and the centre too.", "The U lowers the filled states of the shell that it acts on and raises the empty ones, so these figures depend on its size.", "Densities of states are of both spins, and are converged to about 5%, except beside narrow peaks and in dips. Those at the Fermi level are averaged over about 0.1 eV, so beside a steep edge they take in its tail.", "The rest of the states lies in shells that aren't named, such as most elements' outer s, or in no orbital, as between the atoms. Most metals' empty p shells aren't projected on, so their neighbours' counts and shares take in part of that weight.", "The remaining notes are on the crystal's structure and ground state.", "r²SCAN+U can choose the wrong magnetic order, or give one to a crystal that really has none."], "caution": "The crystal's structure or ground state is in some doubt; see the notes after the results.", "structure": {"cell": {"a": 4.389, "c": 8.723}, "sites": [["Ni", "2a", 0, 0, 0], ["Cr", "2a", 0, 0, 0.3324], ["As", "2a", 0, 0, 0.6658], ["O", "4c", 0.1875, 0.1875, 0.5032], ["O", "4c", 0.1988, 0.1988, 0.8233], ["O", "4c", 0.2074, 0.2074, 0.171]], "relaxed_in": "r²SCAN+U (U = 2.4 eV on Ni and 1 eV on Cr)", "starting_structure": "a calculated one from the Alexandria database"}, "values": {"filled_shells": {"Ni 3d": {"electrons_per_atom": 8.1, "centre_eV": -3.39, "lower_mark_eV": -5.9, "upper_mark_eV": -1.3}, "Cr 3d": {"electrons_per_atom": 3.9, "centre_eV": -3.61, "lower_mark_eV": -6.7, "upper_mark_eV": -0.9}, "As 4s": {"electrons_per_atom": 0.6, "centre_eV": -10.35, "lower_mark_eV": -10.7, "upper_mark_eV": -6.7}, "As 4p": {"electrons_per_atom": 1.1, "centre_eV": -6.53, "lower_mark_eV": -7.6, "upper_mark_eV": -3.5}, "O 2p": {"electrons_per_atom": 4.9, "centre_eV": -3.73, "lower_mark_eV": -7.2, "upper_mark_eV": -1.1}}, "states_at_the_fermi_level_per_eV_per_atom": 0.15, "mean_states_per_eV_per_atom_in_ranges_from_the_fermi_level": {"−1.5 to 0 eV": 0.51, "−0.3 to 0 eV": 0.21, "0 to 0.3 eV": 0.37, "0 to 1.5 eV": 0.15}, "shares_at_the_fermi_level_percent": {"O 2p": 58, "Cr 3d": 21, "Ni 3d": 15, "As 4p": 1, "the rest": 4}, "states_at_the_fermi_level_per_eV_per_atom_of_its_element": {"Ni 3d": 0.21, "Cr 3d": 0.29, "As 4s": 0.005, "As 4p": 0.012, "O 2p": 0.13}}, "ground_state": {"method": "r²SCAN+U", "program": "our DFT code", "energy_above_hull_meV_per_atom": 110, "magnetic_order": "ferromagnetic"}, "notes_on_the_results": {"notes": ["Within 1.5 eV of the Fermi level the density of states, per eV and atom and averaged over about 0.1 eV, is highest (0.84) at −1.35 eV. Within 1.5 eV of the Fermi level it is lowest (0.000) at the upper end of that range.", "The remaining notes are on the crystal's structure and ground state.", "The electrons with a U may settle in several states, and this is the lowest that a search found in this cell.", "The crystal comes out as a metal with its U, which suits insulators: a U favours moments, and an order of charges or orbitals that would open a gap can be missed."]}, "run_times": {"this_property": ["Our DFT code, r²SCAN+U single point with density of states (18 atoms, 256 k-points, 1,800-point k-mesh for the density of states, spin-polarised): 1.8 min on 16 vCPUs (AMD EPYC)."]}}